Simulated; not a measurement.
{"formula": "MnFeTe4", "space_group": "C2/m", "property": "orbital make-up of the electronic states", "method": {"name": "r²SCAN+rVV10, with Löwdin's projections of the states", "program": "our DFT code", "known_error": "In our tests on 61 crystals, our DFT code and VASP agreed within 0.05 eV on a centre and 1 point on a share nine times in ten, but another choice of orbitals often changes a share by 10 to 60% of itself, and typically moves a centre by 0.1 eV, or by 0.3 for an early metal's d and 0.7 for a metal's p."}, "notes": ["Our DFT code projects the states on free atoms' orbitals, made orthogonal by Löwdin's method, and our own script averages over energy, so counts and shares are approximate.", "A shell's centre is the mean energy of the middle 80% of its filled states, over all its element's atoms, and its marks are the means around their 10% and 90% points. Its count includes its share of the bonds, so a formally empty shell has one too.", "Energies are from the Fermi level, and states are counted down to −12 eV, or −17 for Te 5s and Te 5p. A shell may have gaps between its marks, so its centre is a mean and needn't be a level. Weight in a distant band can pull a mark far out, and the centre too.", "Densities of states are of both spins, and are converged to about 5%, except beside narrow peaks and in dips. Those at the Fermi level are averaged over about 0.1 eV, so beside a steep edge they take in its tail.", "The rest of the states lies in shells that aren't named, such as most elements' outer s, or in no orbital, as between the atoms. Most metals' empty p shells aren't projected on, so their neighbours' counts and shares take in part of that weight.", "These states are calculated without spin–orbit coupling, which would split Te 5p.", "The remaining notes are on the crystal's structure and ground state.", "r²SCAN+rVV10 can give a metal moments that are too large, or that the real one lacks, and can choose the wrong order."], "caution": "The crystal's structure or ground state is in some doubt; see the notes after the results.", "values": {"filled_shells": {"Mn 3d": {"electrons_per_atom": 5.5, "centre_eV": -3.39, "lower_mark_eV": -4.7, "upper_mark_eV": -1.7}, "Fe 3d": {"electrons_per_atom": 6.6, "centre_eV": -3.05, "lower_mark_eV": -4.6, "upper_mark_eV": -0.7}, "Te 5s": {"electrons_per_atom": 1.9, "centre_eV": -11.46, "lower_mark_eV": -12.5, "upper_mark_eV": -8.1}, "Te 5p": {"electrons_per_atom": 4.4, "centre_eV": -3.1, "lower_mark_eV": -5.3, "upper_mark_eV": -0.9}}, "states_at_the_fermi_level_per_eV_per_atom": 0.47, "mean_states_per_eV_per_atom_in_ranges_from_the_fermi_level": {"−1.5 to 0 eV": 0.56, "−0.3 to 0 eV": 0.53, "0 to 0.3 eV": 0.55, "0 to 1.5 eV": 0.77}, "shares_at_the_fermi_level_percent": {"Te 5p": 57, "Fe 3d": 28, "Mn 3d": 9, "Te 5s": 2, "the rest": 4}, "states_at_the_fermi_level_per_eV_per_atom_of_its_element": {"Mn 3d": 0.26, "Fe 3d": 0.78, "Te 5s": 0.012, "Te 5p": 0.4}}, "structure": {"cell": {"a": 13.564, "b": 3.895, "c": 6.679, "beta": 119.84}, "sites": [["Mn", "2a", 0, 0, 0], ["Fe", "2d", 0, 0.5, 0.5], ["Te", "4i", 0.1239, 0, 0.7841], ["Te", "4i", 0.3739, 0, 0.7004]], "relaxed_in": "r²SCAN+rVV10", "starting_structure": "a calculated one from the Alexandria database"}, "ground_state": {"method": "r²SCAN+rVV10", "program": "our DFT code", "energy_above_hull_meV_per_atom": 50, "magnetic_order": "ferrimagnetic", "kind_of_order_is_decided_in_this_method": false}, "notes_on_the_results": {"notes": ["Within 1.5 eV of the Fermi level the density of states, per eV and atom and averaged over about 0.1 eV, is highest (1.02) at +0.80 eV. Within 1.5 eV of the Fermi level it is lowest (0.47) at the Fermi level.", "The remaining notes are on the crystal's structure and ground state.", "The magnetic order is undecided, since the lowest states are too close to rank with confidence.", "In its magnetic order, a distortion shifts atoms by up to 0.03 Å, which is averaged out in the structure that is given."]}, "run_times": {"this_property": ["Our DFT code, r²SCAN+rVV10 single point with density of states (24 atoms, 80 k-points, 576-point k-mesh for the density of states, spin-polarised): 28 min on 16 vCPUs (Intel Xeon)."]}}